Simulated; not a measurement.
{"formula": "TiMnPd6", "space_group": "P4/mmm", "property": "magnetic moments under pressure", "method": {"name": "r²SCAN, from cells of slightly less and more volume with the shape and atoms relaxed, at 0 K", "program": "dft", "known_error": "In our tests of r²SCAN on three strongly magnetic metals, the net moment's fall with pressure was within 12% of the measured one in two of them, but three times too small in YFe₂, and in 29 crystals whose d ln m/d ln V was 1 or more, another meta-GGA found no magnetic order in half, and typically differed by a factor of two in the rest."}, "notes": ["The remaining notes are on the crystal's structure and ground state.", "r²SCAN can give a metal moments that are too large, or that the real one lacks, and can choose the wrong order."], "caution": "The crystal's structure or ground state is in some doubt; see the notes after the results.", "values": {"log_moment_slope_with_log_volume": 0.2, "hydrostatic_bulk_modulus_GPa": 175}, "structure": {"cell": {"a": 3.895, "c": 7.819}, "sites": [["Ti", "1a", 0, 0, 0], ["Mn", "1b", 0, 0, 0.5], ["Pd", "1c", 0.5, 0.5, 0], ["Pd", "1d", 0.5, 0.5, 0.5], ["Pd", "4i", 0, 0.5, 0.2451]], "relaxed_in": "r²SCAN", "starting_structure": "a calculated one from the Alexandria database"}, "ground_state": {"method": "r²SCAN", "program": "dft", "energy_above_hull_meV_per_atom": 0, "magnetic_order": "antiferromagnetic", "kind_of_order_is_decided_in_this_method": false}, "notes_on_the_results": {"notes": ["With 2% less and more volume (steps of 0.02 in ln V), and the shape and atoms relaxed, in the same magnetic order, the pressure changes by +3.68 and −3.31 GPa, which is a bulk modulus of 175 GPa. Each 1% of volume changes a by 0.33% and c by 0.34%.", "The integral of the spin density's size, which is 0.63 μB per atom, changes by −0.41% when squeezed and by +0.38% when stretched, so d ln m/d ln V is 0.20.", "The remaining notes are on the crystal's structure and ground state.", "The magnetic order is undecided, since the lowest states are too close to rank with confidence."]}, "run_times": {"this_property": ["r²SCAN relaxation in a fixed cell, 7 runs (16 atoms, 392 k-points, spin-polarised): from 35 s (1 step) to 60 s (3 steps) on 16 vCPUs (AMD EPYC), summing to 5.5 min."]}}